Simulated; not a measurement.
{"formula": "LiAc3Co2O9", "space_group": "P-3m1", "property": "electric field gradients and quadrupole couplings", "method": {"name": "r²SCAN+U (U = 2.3 eV on Co)", "program": "dft", "known_error": "In our tests on 74 crystals, none a known magnet or with a U, 83 quadrupole couplings lay typically 10% from the measured ones, but small ones can be far off, and in four salts with nearly degenerate d orbitals Fe's Mössbauer splittings were mostly 1.6 to 3 times too large."}, "notes": ["The gradients are for atoms at rest. Vzz is the tensor's principal value of largest size. A coupling is the size of eQVzz/h, for the isotope's tabulated quadrupole moment Q (Stone, IAEA, INDC(NDS)-0833, 2021). A site's number counts its element's sites in the structure's order.", "We haven't compared a gradient at Ac1 and Ac2 with measurement, so the known error doesn't cover it.", "The gradients are those of the magnetic state, whose order, uneven filling of the orbitals or slight distortion can give a site a gradient or an asymmetry that the structure's symmetry forbids. Where it makes a site's atoms differ, the largest is given. An NQR line leaves out the hyperfine field of that order, which would split it.", "The values leave out spin–orbit coupling.", "The remaining notes are on the crystal's structure and ground state.", "In our tests on oxides, the gap in r²SCAN with a U missed measured ones by 0.5 eV on average, and was about as often too wide as too narrow.", "With spin–orbit coupling a gap in r²SCAN+U is usually too narrow, so it needn't be nearer the real one than the gap without.", "r²SCAN+U can choose the wrong magnetic order, or give one to a crystal that really has none."], "caution": "The crystal's structure or ground state is in some doubt; see the notes after the results.", "structure": {"cell": {"a": 5.49, "c": 6.745}, "sites": [["Li", "1a", 0, 0, 0], ["Co", "2d", "1/3", "2/3", 0.3296], ["Ac", "1b", 0, 0, 0.5], ["Ac", "2d", "1/3", "2/3", 0.8367], ["O", "3f", 0.5, 0, 0.5], ["O", "6i", 0.175, 0.825, 0.1768]], "relaxed_in": "r²SCAN+U (U = 2.3 eV on Co)", "starting_structure": "a calculated one from the Alexandria database"}, "values": {"sites": {"Li": {"Vzz_1e21_V_per_m2": -0.047, "asymmetry": 0.0, "isotope": "7Li", "quadrupole_coupling_size_MHz": 0.045, "highest_NQR_line_MHz": 0.023}, "Co": {"Vzz_1e21_V_per_m2": 12.9, "asymmetry": 0.05, "Vzz_axis": "along c", "isotope": "59Co", "quadrupole_coupling_size_MHz": 131, "highest_NQR_line_MHz": 28.0}, "Ac1": {"Vzz_1e21_V_per_m2": 3.31, "asymmetry": 0.05}, "Ac2": {"Vzz_1e21_V_per_m2": 5.09, "asymmetry": 0.02}, "O1": {"Vzz_1e21_V_per_m2": 11.6, "asymmetry": 0.19, "isotope": "17O", "quadrupole_coupling_size_MHz": 7.16, "highest_NQR_line_MHz": 2.13}, "O2": {"Vzz_1e21_V_per_m2": 11.1, "asymmetry": 0.15, "isotope": "17O", "quadrupole_coupling_size_MHz": 6.85, "highest_NQR_line_MHz": 2.05}}}, "ground_state": {"method": "r²SCAN+U", "program": "dft", "energy_above_hull_meV_per_atom": 0, "magnetic_order": "antiferromagnetic"}, "notes_on_the_results": {"notes": ["By Löwdin's projections, Co's d orbitals hold 7.08 electrons, and dxy + dx²−y² − (dxz + dyz)/2 − dz² is +0.44, with z along the axis of Vzz. These counts move charge from anions to cations, so they compare only between sites with like neighbours, and to about 0.03 electron. A positive imbalance makes Vzz more positive, but uneven p orbitals, which aren't counted, often outweigh it.", "The remaining notes are on the crystal's structure and ground state.", "The electrons with a U may settle in several states, and this is the lowest that a search found in this cell.", "The ground state's band edges weren't searched for again with spin–orbit coupling, so its gap with that may be too wide."]}, "run_times": {"this_property": ["r²SCAN+U single point with electric field gradients (30 atoms, 144 k-points, spin-polarised): 82 s on 16 vCPUs (AMD EPYC).", "r²SCAN+U single point (30 atoms, 144 k-points, spin-polarised): 38 s on 16 vCPUs (AMD EPYC).", "Together these used 32 vCPU-minutes."]}}